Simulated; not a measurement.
{"formula": "KCeTe2", "space_group": "R-3m", "property": "magnetic ground state among collinear orders", "method": {"name": "r²SCAN+rVV10", "program": "dft", "known_error": "On compounds of Ce, Yb and the actinides in our tests, it told rightly whether a magnet has a net moment or is an antiferromagnet in 29 of 41, and gave moments to 30 of 43 that have no magnetic order. Its competing phases and elements may have used any of our builds. Put on one zero, their energies agreed within 0.13 meV per atom in nine of ten, but about one magnetic run in fifty ended in another state."}, "notes": ["The moments are spins alone, and a site's is that within a sphere whose radius is about 0.4 of its atom's shortest bond.", "The values with spin–orbit coupling rest on a further run, with no atom moved and the spins started along c. All the others leave it out. A small change in Ce's spin doesn't show that the coupling matters little.", "r²SCAN leaves the 4f electron of trivalent Ce at the Fermi level, which can make an insulator a metal. A partly filled 4f shell has several states in r²SCAN, and a calculation can end in one that is up to 0.1 eV per atom above the lowest.", "The nearest spins form triangles, whose three spins can't all be opposed. So a non-collinear order, which this search leaves out, may be lower.", "The moment on Ce is the spin alone, without the orbital moment, which opposes the spin and is usually larger."], "caution": "Some of these results are doubtful; see the notes after them.", "structure": {"cell": {"a": 4.645, "c": 24.211}, "sites": [["K", "3a", 0, 0, 0], ["Ce", "3b", 0, 0, 0.5], ["Te", "6c", 0, 0, 0.2395]], "relaxed_in": "r²SCAN+rVV10", "starting_structure": "a calculated one from the Open Quantum Materials Database"}, "values": {"magnetic_order": "antiferromagnetic", "kind_of_order_is_decided_in_this_method": true, "net_moment_μB_per_formula_unit": 0.0, "site_moments_μB": {"Ce": [1.04, -1.04]}, "with_spin_orbit": {"sizes_of_spin_moments_μB": {"Ce": 1.03}}, "without_it_on_the_same_k_points": {"sizes_of_spin_moments_μB": {"Ce": 1.04}}, "list_of_orders_from_another_structure_or_filling": [{"order": "the ground state's order (spins opposed in 2/3 of the Ce–Ce pairs at 4.62 Å and 1/3 at 8.53 Å)", "energy_meV_per_magnetic_atom": -281}, {"order": "spins opposed in 2/3 of the Ce–Ce pairs at 4.62 Å and 2/3 at 8.53 Å", "energy_meV_per_magnetic_atom": -281}, {"order": "spins opposed in none of the Ce–Ce pairs at 4.62 Å and all at 8.53 Å", "energy_meV_per_magnetic_atom": -140}, {"order": "parallel spins", "energy_meV_per_magnetic_atom": 0}]}, "ground_state": {"method": "r²SCAN+rVV10", "program": "dft", "energy_above_hull_meV_per_atom": 0}, "notes_on_the_results": {"notes": ["By their coarse meshes of k-points, the list's energies can be several meV off.", "Spins are opposed in 2/3 of the Ce–Ce pairs at 4.65 Å. The spins form alternating (101) layers, 4.0 Å apart.", "This is the lowest state found from nine collinear starts. The list's distances and energies, per Ce, are from rougher runs with fewer k-points, on the structure to which parallel spins first relaxed. With the two compared states relaxed and with the full k-points, this state lies 1.2 meV per Ce below parallel spins. The list leaves out the state without moments, which lies at +393. In the list, the states at −140 and 0 are metals.", "Parallel spins gain 282 meV per Ce on leaving the crystal's symmetry, under which the electrons share a degenerate level's orbitals equally. That comes from filling some of those orbitals rather than others, together with the distortion, and mostly from the filling if the atoms hardly move. The comparison of the orders allows for it.", "Spin–orbit coupling, which the search of orders leaves out, splits an f shell's levels by itself, so the real crystal may gain nothing by distorting.", "The list is from before parallel spins gained 282 meV per Ce, so its differences hold much of that gain, and aren't couplings of the spins.", "Beside the open 4f shell of trivalent Ce, the gap in r²SCAN+rVV10 usually opens at the 4f levels, and one of this size was typically a third of HSE06's in our tests."]}}